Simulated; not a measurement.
{"formula": "CsCaErBr6", "space_group": "P312", "property": "effective masses", "method": {"name": "r²SCAN+rVV10 without spin–orbit coupling or phonons, as the bare bands' conductivity masses, averaged over each edge's carriers at 300 K", "program": "Our DFT code and BoltzTraP2 26.3.1"}, "notes": ["A carrier's mass is the harmonic mean over directions.", "The distance to the next band is the least at one k-point, among the states within 0.1 eV of the edge.", "Real 4f levels, which are left out, can lie within the gap, and then take the place of a band edge.", "The remaining notes are on the crystal's structure and ground state.", "Er is calculated as trivalent, with its 4f electrons held in the core, so their moment and levels are left out. Its PAW file is pslibrary's, regenerated with an added f projector that was set by agreement with VASP.", "The gap in r²SCAN+rVV10 is usually too narrow, but the 4f levels that are left out, above all Pr's and Tb's, can really lie inside a wide gap, and make the real one narrower still."], "caution": "Some of these results are doubtful; see the notes after them.", "values": {"electron_mass_mₑ": 4.1, "electron_masses_by_direction_mₑ": {"in the ab plane": 3.6, "along c": 5.4}, "electron_density_of_states_mass_mₑ": 6.6, "effective_density_of_conduction_states_at_300_K_per_cm3": 4.3e+20, "conduction_bottom_at": "H", "distance_to_the_next_conduction_band_eV": 0.0, "hole_mass_mₑ": 5.4, "hole_masses_by_direction_mₑ": {"in the ab plane": 4.3, "along c": 11}, "hole_density_of_states_mass_mₑ": 11, "effective_density_of_valence_states_at_300_K_per_cm3": 9.7e+20, "valence_top_at": "L", "distance_to_the_next_valence_band_eV": 0.0}, "structure": {"cell": {"a": 7.345, "c": 7.737}, "sites": [["Cs", "1a", 0, 0, 0], ["Ca", "1d", "1/3", "2/3", 0.5], ["Er", "1f", "2/3", "1/3", 0.5], ["Br", "6l", 0.3822, 0.0115, 0.7104]], "relaxed_in": "r²SCAN+rVV10", "starting_structure": "a calculated one from the Alexandria database"}, "ground_state": {"method": "r²SCAN+rVV10", "program": "our DFT code", "energy_above_hull_meV_per_atom": 30, "magnetic_order_without_4f_moments": "none"}, "notes_on_the_results": {"on_the_method": {"known_error": "We have no test on bands as narrow as its electrons' and holes', whose masses depend strongly on the functional, and whose real carriers often hop as small polarons."}}, "run_times": {"this_property": ["Our DFT code, r²SCAN+rVV10 single point with band energies, 2 runs (9 atoms, 3×3×3 k-mesh): 14 s (bands at 1 k-point) and 29 s (bands at 33 k-points) on 4 vCPUs (Intel Xeon).", "Our DFT code, r²SCAN+rVV10 single point with band energies, 4 runs (9 atoms, 3×3×3 k-mesh): from 6 s (bands at 103 k-points) to 38 s (bands at 320 k-points) on 16 vCPUs, summing to 92 s.", "BoltzTraP2, band interpolation and Boltzmann transport (9 atoms, 12 bands, 288 irreducible k-points): 11 s on 4 vCPUs (AMD EPYC).", "Together these used 28 vCPU-minutes."]}}